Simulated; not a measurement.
{"formula": "MoSe2", "space_group": "P6_3/mmc", "property": "the band gap in LAK, TASK, mTASK or HLE17, semilocal stand-ins for a hybrid", "method": {"name": "a meta-GGA made for gaps, starting from the crystal as relaxed in r²SCAN+rVV10", "program": "VASP 6.6.1", "settings": {"functional": "TASK"}, "run_in": "TASK", "in_general": "Each meta-GGA is self-consistent on the ground state's structure and magnetic order, without spin–orbit coupling. In our tests against measured gaps, mean errors for s–p semiconductors and wide-gap insulators were: TASK +0.1 and −0.5 eV, mTASK +0.4 and +0.5, LAK −0.2 and −2.4, HLE17 −0.3 and −1.7, and r²SCAN −0.6 and −2.5. All were low for oxides with empty d shells, and TASK averaged −0.7 in oxides and fluorides. VASP gives the levels, and our own scripts find the band edges. Any check in GPAW calls Libxc through a wrapper of our own for LAK and HLE17, and makes some of its PAW files afresh."}, "values": {"band_gap_in_TASK_in_eV": 1.23, "excess_of_the_least_direct_gap_over_the_band_gap_in_TASK_in_eV": 0.34}, "structure": {"cell": {"a": 3.305, "c": 13.092}, "sites": [["Mo", "2c", "1/3", "2/3", 0.25], ["Se", "4f", "1/3", "2/3", 0.6234]], "relaxed_in": "r²SCAN+rVV10", "starting_structure": "a calculated one from the Materials Project"}, "notes_on_the_results": {"notes": ["Band gap in TASK, by VASP, on the structure that r²SCAN+rVV10 gave: 1.23 eV, indirect, from Γ to a point near k = (0.19, 0.19, 0). The least direct gap is 1.57 eV, at K. Here k is in the reciprocal axes of the conventional cell.", "Band gap in r²SCAN+rVV10 itself, by our DFT code in the ground state: 0.98 eV, indirect, from Γ to a point near k = (0.18, 0.18, 0)."]}, "run_times": {"this_calculation": ["VASP, TASK ground state and band-edge search (6 atoms, 243 k-points): 71 s on 16 vCPUs (AMD EPYC)."]}}